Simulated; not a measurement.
{"formula": "PbZrO3", "space_group": "Pbam", "property": "point defect", "of": {"defect": "Zr vacancy"}, "method": {"name": "HSE06 supercell at one k-point, with the atoms relaxed from where r²SCAN left them after a search in PBEsol, and corrected for its size, with r²SCAN's changes of energy in a larger supercell of 160 atoms", "program": "VASP 6.6.1, with our DFT code for the band gap and the permittivities, and pydefect 0.10.1 for the correction", "known_error": "This sort of defect wasn't checked systematically, but donors' levels deeper than 0.1 eV were 0.3 eV from measured ones on average, and anion vacancies' 0.5 eV; those tests had no larger supercell and no relaxation in the hybrid."}, "notes": ["Charges from +4 to −4 were calculated, in a supercell of 80 atoms whose images lie 10.1 Å apart. There, at one mean-value k-point, away from Γ, VASP relaxed 65 defect structures with PBEsol, and then, with r²SCAN, the best at each charge that the defect held. A relaxation stops, often at its first step in the second functional, once it is predicted to gain under 4 meV more in the first or 8 meV in the second, and that gain is counted. One that runs out of steps may have up to 50 meV left. The size correction (after Kumagai and Oba) uses a static permittivity of 45 to 153 by axis.", "Only the nearest neighbours are listed, so longer bonds may be left out.", "In such a compound of Pb, HSE06's gap may be too wide as well as too narrow, and the levels' depths err with it.", "The remaining notes are on the crystal's structure and ground state.", "The gap in r²SCAN is typically 20 to 30% too narrow, by our tests.", "With spin–orbit coupling a gap in r²SCAN is usually too narrow, so it needn't be nearer the real one than the gap without."], "caution": "Some of these results are doubtful; see the notes after them.", "values": {"host_band_gap_eV": 3.89, "stable_charges": [4, -2, -4], "transition_levels": [{"charges": "+4/-2", "above_valence_band_eV": 0.66, "below_conduction_band_eV": 3.23}, {"charges": "-2/-4", "above_valence_band_eV": 0.8, "below_conduction_band_eV": 3.09}]}, "structure": {"cell": {"a": 5.917, "b": 11.825, "c": 8.221}, "sites": [["Pb", "4g", 0.2027, 0.1302, 0], ["Pb", "4h", 0.1936, 0.1243, 0.5], ["Zr", "8i", 0.2397, 0.3762, 0.2504], ["O", "4e", 0, 0, 0.2964], ["O", "4f", 0, 0.5, 0.269], ["O", "4g", 0.1987, 0.9031, 0], ["O", "4h", 0.2233, 0.8444, 0.5], ["O", "8i", 0.0328, 0.2383, 0.2205]], "relaxed_in": "r²SCAN", "starting_structure": "a measured one from the Crystallography Open Database"}, "ground_state": {"method": "r²SCAN", "program": "our DFT code", "energy_above_hull_meV_per_atom": 34, "magnetic_order": "none"}, "notes_on_the_results": {"notes": ["The perfect crystal gains by a distortion that a defect or a carrier set off in another calculation, so it is probably unstable at 0 K, and these numbers are for the undistorted form.", "VASP then relaxed the perfect cell and ten of the defect's structures in HSE06, on the same lattice. The perfect cell's atoms moved by up to 0.04 Å, which gained 0.04 eV, and the defect's structures were given the same moves beforehand. The valence-band top is the perfect cell's highest level, moved by r²SCAN's step from its k-point to the true top. The gap of 3.89 eV is HSE06's by our DFT code on r²SCAN's structure, plus the 0.03 eV by which relaxing widened it at the cell's k-point. These values leave out spin–orbit coupling, which narrows the ground state's gap by 0.29 eV.", "With r²SCAN, VASP also relaxed the states that are stable or nearly so in a larger supercell, of 160 atoms whose images lie 14.4 Å apart, and corrected them likewise. That changed their energies by +0.62 eV at +4, +0.38 eV at +3, +0.32 eV at +2, +0.41 eV at +1, +0.15 eV at 0, +0.10 eV at −1, −0.08 eV at −2, −0.14 eV at −3 and −0.21 eV at −4. HSE06 wasn't run in that cell, and its energies at those charges are given the same changes.", "As the Fermi level rises through the gap, the defect's charge goes from +4 to −2, then −4. (+4/−2) lies 0.66 eV above the valence-band top and 3.23 eV below the conduction-band bottom. It takes more than one electron at once (negative U), and there the charge +3 lies 0.13 eV higher, +2 lies 0.37 eV higher, +1 lies 0.43 eV higher, 0 lies 0.24 eV higher and −1 lies 0.35 eV higher. (−2/−4) lies 0.80 eV above the valence-band top and 3.09 eV below the conduction-band bottom. It takes more than one electron at once (negative U), and there the charge −3 lies 0.28 eV higher.", "Counting from the valence-band top, the study from r²SCAN's energies, in HSE06's gap of 3.86 eV on r²SCAN's structure, has (+4/−2) unsettled at 0.57 eV; (−2/−4) at 0.76 eV.", "At a charge of −4, one Pb atom nearby moves 1.3 Å towards the site, and then has 3 O at 2.29 to 2.35 Å, while 2 other Pb atoms move 0.7 to 1.0 Å towards the site. At a charge of −2, one Pb atom nearby moves 1.6 Å towards the site, and then has 5 O at 2.07 to 2.34 Å, while one other Pb atom moves 0.9 Å towards the site. At a charge of +4, one O atom nearby moves 2.1 Å, into the empty site, and then has 2 O at 1.43 Å, while one other O atom moves 1.2 Å.", "At a charge of 0 it can rearrange, but the best such structure that was found misses being stable by 0.24 eV where it comes nearest: one Pb atom nearby moves 1.6 Å towards the site, and then has 5 O at 2.13 to 2.28 Å, while 2 other Pb atoms move 0.8 to 1.1 Å towards the site.", "The defect's own relaxation in HSE06 gained 0.19 eV at +4, 0.13 eV at +3, 0.14 eV at +2, 0.16 eV at +1, 0.13 eV at 0, 0.35 eV at −1, 0.19 eV at −2, 0.07 eV at −3 and 0.11 eV at −4.", "The following capture's numbers are only for information, and aren't settled, since one of its two states isn't counted as stable. At a charge of −2 the defect can capture an electron from the conduction-band bottom, which frees 2.80 eV. The atoms then move, by 12.5 amu^½ Å in mass-weighted distance, and give 1.37 eV to phonons, so the emission peaks at 1.43 eV. Of that relaxation, 0.30 eV is the correction for the cell's size, mostly for the ions' polarisation beyond it. The motion and its forces are only those within the cell. By the forces that set off that motion, the phonons' mean energy is 56 meV, and so the Huang–Rhys factor is 24. That makes the band 0.65 eV wide at half its height in the cold, and 0.73 eV at 300 K. The two states' parabolas cross 0.38 eV up, which is the classical barrier to capture without light. Any error in HSE06's gap passes into these energies. This capture is at the level (−2/−3), 1.09 eV above the valence-band top and 2.80 eV below the conduction-band bottom. That isn't among the levels above, since the state at a charge of −3 misses being stable by 0.28 eV where it comes nearest. In that state, with one unpaired electron and 84% of the atoms' spin on one Pb and three O, one Pb atom nearby moves 1.3 Å towards the site, and then has 5 O at 2.29 to 2.75 Å, while 2 other Pb atoms move 0.7 to 1.1 Å towards the site.", "At a charge of +4, +2, 0 and −2 at least one starting structure didn't settle, or rearranged the whole cell, and is left out. At a charge of −2 or above, the vacancy's holes can bond the anions around it in many ways. So further starting structures brought those anions together, or moved one towards the empty site. The most promising new structures, if any, were also relaxed in r²SCAN, and count where it finds them clearly lower. A still lower one isn't ruled out.", "The remaining notes are on the crystal's structure and ground state.", "The ground state's band edges weren't searched for again with spin–orbit coupling, so its gap with that may be too wide."]}, "run_times": {"this_property": ["Our DFT code, r²SCAN single point (40 atoms, 16 k-points): 17 s on 4 vCPUs (AMD EPYC).", "Our DFT code, HSE06 single point with band energies (40 atoms, 18 k-points, bands at 5 k-points): 3.3 min on 32 vCPUs (AMD EPYC).", "Our DFT code, r²SCAN single point with band energies (40 atoms, 32 k-points, bands at 4 k-points): 9 s on 16 vCPUs (AMD EPYC).", "Our DFT code, r²SCAN DFPT Γ-point phonons, permittivity and Born charges with their ground state (40 atoms, 16 k-points, further k-points of its own for the field's response): 2.6 min on 16 vCPUs (AMD EPYC).", "Our DFT code, r²SCAN DFPT Γ-point phonons with their ground state (40 atoms, 72 k-points): 5.9 min on 16 vCPUs (AMD EPYC).", "pydefect, finite-size charge corrections, 94 runs: 2 to 6 s each on 4 vCPUs, summing to 3.8 min.", "Its runs, timed or not, include those on the perfect crystal, and the semilocal search for the defect's structures."]}}